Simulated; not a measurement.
{"formula": "Ba2PdHfO6", "space_group": "Fm-3m", "property": "Seebeck coefficient against doping and temperature", "of": {"carriers": "holes"}, "method": {"name": "Boltzmann equation at a constant relaxation time, on HSE06's bands with spin–orbit coupling", "program": "The DFT code and BoltzTraP2 26.3.1", "known_error": "In our only tests with gaps over 1 eV in r²SCAN, on three oxides and TiCoSb, whose gaps reach 2.2 eV, it fell short of all 14 measured coefficients, typically by a third. Our tests had bands that were fitted to HSE06's levels at fewer k-points."}, "notes": ["Each mass is that of one parabolic band with as many holes and the same conductivity or Seebeck coefficient.", "While one sign of carrier conducts, the coefficient depends on how the relaxation time changes with energy, and not on its length. The second set of values has scattering in proportion to the density of states, which in doped crystals missed measurements by more, nearly always falling short, and sometimes had the wrong sign.", "Doping only moves the Fermi level in the static crystal's bands, which is crude at 10²¹ per cm³. Phonon drag and polarons are left out, and whether the crystal can be so doped or so heated isn't calculated.", "The remaining notes are on the crystal's structure and ground state.", "In our tests on compounds of Rh, Ir, Pd, Pt or Au with oxygen or a halogen, the gap in r²SCAN was typically 30 to 50% narrower than HSE06's, which may itself be too wide."], "caution": "Some of these results are doubtful; see the notes after them.", "values": {"net_doping_per_cm3": [1e+18, 1e+19, 1e+20, 1e+21], "seebeck_coefficient_microvolt_per_K": {"300 K": [748, 550, 353, 174], "600 K": [855, 656, 459, 267], "900 K": [899, 701, 503, 306]}, "seebeck_coefficient_with_scattering_by_density_of_states_microvolt_per_K": {"300 K": [688, 490, 294, 117], "600 K": [797, 599, 401, 214], "900 K": [856, 658, 460, 267]}, "conductivity_over_relaxation_time_1e18_per_ohm_m_s": {"300 K": [0.0073, 0.073, 0.72, 6.7], "600 K": [0.0063, 0.063, 0.62, 6.1], "900 K": [0.0058, 0.058, 0.58, 5.7]}, "fermi_level_below_the_valence_band_top_eV": {"300 K": [-0.16, -0.1, -0.04, 0.03], "600 K": [-0.38, -0.27, -0.15, -0.02], "900 K": [-0.63, -0.45, -0.27, -0.08]}, "conductivity_mass_in_electron_masses": {"300 K": [3.9, 3.9, 3.9, 4.2], "600 K": [4.5, 4.5, 4.5, 4.6], "900 K": [4.9, 4.9, 4.9, 4.9]}, "seebeck_mass_in_electron_masses": {"300 K": [7.2, 7.2, 7.2, 7.6], "600 K": [8.2, 8.2, 8.2, 8.4], "900 K": [7.7, 7.7, 7.7, 7.7]}, "highest_power_factor_over_relaxation_time_1e10_W_per_m_K2_s": {"300 K": 20, "600 K": 43, "900 K": 53}, "doping_at_that_power_factor_per_cm3": {"300 K": 1e+21, "600 K": 1e+21, "900 K": 1e+21}, "seebeck_coefficient_at_that_power_factor_microvolt_per_K": {"300 K": 174, "600 K": 267, "900 K": 306}, "gap_of_these_bands_eV": 2.85}, "structure": {"cell": {"a": 8.168}, "sites": [["Ba", "8c", 0.25, 0.25, 0.25], ["Pd", "4a", 0, 0, 0], ["Hf", "4b", 0.5, 0.5, 0.5], ["O", "24e", 0.2469, 0, 0]], "relaxed_in": "r²SCAN", "starting_structure": "a calculated one from the Alexandria database"}, "ground_state": {"method": "r²SCAN", "program": "dft", "energy_above_hull_meV_per_atom": 25, "magnetic_order": "none"}, "notes_on_the_results": {"notes": ["HSE06's levels were calculated at every k-point. A rough fit to them, from r²SCAN's bands, served only to choose the first of those k-points.", "The bands have a gap of 2.85 eV, against a gap of 1.48 eV in r²SCAN with spin–orbit coupling.", "Within 0.3 eV of their top, the valence bands have maxima at X (3 valleys), at X (3 valleys, 0.13 eV lower), at Γ (one valley, 0.21 eV lower), at Γ (one valley, 0.23 eV lower) and further off at other points. Valleys with a barrier of under 15 meV between them count as one. Where two bands cross, the interpolation can make the crossing look like a valley.", "The sums count the calculated bands' states within 1.2 eV of the band edges, with BoltzTraP2's limit on the Fermi function's argument (fd._FD_XMAX) set to 60. For the second set, our script finds the mean squared velocity at each energy in bins of 0.005 meV, on up to eight randomly shifted k-meshes.", "BoltzTraP2 interpolated the bands from 205 k-points that symmetry leaves distinct, and misses further points near the edges by about 1 meV. As a check, the sums were repeated with those further points in the interpolation, with other random shifts. That changes the given tables of Seebeck coefficients and conductivities by 1% or less, with a coefficient's size taken as at least 86 μV/K and at most 500.", "The highest power factor is sought among the dopings of 10¹⁷ to 10²¹ per cm³ that give the coefficient the carriers' own sign, and leave the Fermi level within 0.5 eV of the gap. At 300, 600 and 900 K it is still rising at one of those limits."]}, "run_times": {"this_property": ["r²SCAN+SOC single point with band energies, 3 runs (10 atoms, 4×4×4 k-mesh): from 15 s (bands at 13 k-points) to 32 s (bands at 20 k-points) on 4 vCPUs (Intel Xeon), summing to 68 s.", "r²SCAN+SOC single point with band energies, 2 runs (10 atoms, 4×4×4 k-mesh): 19 s (bands at 82 k-points) and 24 s (bands at 122 k-points) on 16 vCPUs (Intel Xeon).", "Gaussian-process model of a hybrid's correction to the bands, 3 runs: 1 to 2 s each on 4 vCPUs (AMD EPYC), summing to 5 s.", "HSE06+SOC single point with band energies, 2 runs (10 atoms, 3×3×3 k-mesh, light settings): 53 s (bands at 17 k-points) and 91 s (bands at 22 k-points) on 16 vCPUs (Intel Xeon).", "HSE06+SOC single point with band energies, 2 runs (10 atoms, 3×3×3 k-mesh, light settings): 4.3 min (bands at 117 k-points) and 5.2 min (bands at 116 k-points) on 16 vCPUs (Intel Xeon).", "BoltzTraP2, band interpolation and Boltzmann transport, 2 runs (10 atoms, 11 bands): 15 s (233 irreducible k-points) and 18 s (205 irreducible k-points) on 4 vCPUs (AMD EPYC).", "BoltzTraP2, band interpolation and search for valleys (10 atoms, 11 bands, 205 irreducible k-points): 4 s on 4 vCPUs (AMD EPYC).", "Together these used 3.5 vCPU-hours."]}}